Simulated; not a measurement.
{"formula": "CuZn2F8", "space_group": "P-1", "property": "magnetic ground state among collinear orders", "method": {"name": "r²SCAN+rVV10", "program": "dft", "known_error": "On insulators without a U in our tests, it told rightly whether a magnet has a net moment or is an antiferromagnet in 124 of 135, missed measured ordered moments by 0.4 μB on average, and gave an order to 9 of 22 that really have none. Its competing phases and elements may have used any of our builds. Put on one zero, their energies agreed within 0.13 meV per atom in nine of ten, but about one magnetic run in fifty ended in another state."}, "notes": ["The moments are spins alone, and a site's is that within a sphere whose radius is about 0.4 of its atom's shortest bond.", "A label such as F1 counts that element's sites, in the structure's order.", "Without a U, the gap in r²SCAN+rVV10 of a compound with moments on an open d shell can be several times too narrow."], "caution": "Some of these results are doubtful; see the notes after them.", "values": {"magnetic_order": "antiferromagnetic", "kind_of_order_is_decided_in_this_method": true, "net_moment_μB_per_formula_unit": 0.0, "site_moments_μB": {"Cu": [0.57, -0.57], "F1": [0.16, -0.16], "F2": [0.07, -0.07]}, "list_of_orders": [{"order": "the ground state's order (spins opposed in all of the Cu–Cu pairs at 4.15 Å, none at 5.19 Å and none at 6.15 Å)", "energy_meV_per_magnetic_atom": -1.8}, {"order": "spins opposed in all of the Cu–Cu pairs at 4.15 Å, none at 5.19 Å and all at 6.15 Å", "energy_meV_per_magnetic_atom": -1.8}, {"order": "spins opposed in none of the Cu–Cu pairs at 4.15 Å, all at 5.19 Å and all at 6.15 Å", "energy_meV_per_magnetic_atom": -0.9}, {"order": "spins opposed in none of the Cu–Cu pairs at 4.15 Å, all at 5.19 Å and none at 6.15 Å", "energy_meV_per_magnetic_atom": -0.9}, {"order": "parallel spins", "energy_meV_per_magnetic_atom": 0}]}, "structure": {"cell": {"a": 4.153, "b": 5.193, "c": 6.357, "alpha": 80.45, "beta": 67.91, "gamma": 82.72}, "sites": [["Cu", "1a", 0, 0, 0], ["Zn", "2i", 0.157, 0.5391, 0.7026], ["F", "2i", 0.2105, 0.6533, 0.0269], ["F", "2i", -0.0215, 0.9072, 0.7414], ["F", "2i", 0.319, 0.4128, 0.4058], ["F", "2i", 0.3775, 0.1563, 0.8224]], "relaxed_in": "r²SCAN+rVV10", "starting_structure": "a calculated one from the Alexandria database"}, "ground_state": {"method": "r²SCAN+rVV10", "program": "dft", "energy_above_hull_meV_per_atom": 114}, "notes_on_the_results": {"notes": ["By their coarse meshes of k-points, the list's energies can be several meV off.", "The crystal's relaxation moved far from the starting structure.", "The crystal's strongest bonds, judged by their lengths, formed layers before its relaxation, and now form a three-dimensional network.", "Spins are opposed in all of the Cu–Cu pairs at 4.15 Å and in none at 5.19 Å. The spins form alternating (101) layers, 3.9 Å apart.", "This is the lowest state found from 13 collinear starts. The list's distances and energies, per Cu, are from rougher runs with fewer k-points, on the structure relaxed from parallel spins. With the full k-points, and relaxed only where that promised a gain, this state lies 1.8 meV per Cu below parallel spins. Relaxing this order promised next to no gain, so its structure is the one to which the parallel start relaxed. The list leaves out further states, from −0.7 up."]}}